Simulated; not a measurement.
{"formula": "Mg(H2SO4)2(HSO4)2", "space_group": "P2_1/c", "property": "surface energy and band edges", "of": {"face": "(0 0 1)", "termination": "O, with H (out of HO2) at 0.09 Å, 2 O (out of HO2) at 0.42 Å, H (out of HO) at 0.92 Å, O at 1.04 Å, half a plane of S at 1.31 Å, O (out of HO) at 1.66 Å, O at 1.87 Å, H (out of HO2) at 2.09 Å, 2 O (out of HO2) at 2.40 Å and Mg at 3.14 Å beneath it as cut"}, "method": {"name": "r²SCAN+rVV10 on a slab, with HSE06 for the band edges that are marked so", "program": "dft", "known_error": "In our tests on ten faces, ionisation energies were on average 0.4 eV off in HSE06 and 0.8 in r²SCAN, and up to 1.1 and 1.7 too low (MgO), and seven faces' affinities 0.3 and 0.4 eV off on average, and up to 0.9 and 1.2; the surface energy is untested."}, "notes": ["The band edges are the crystal's own, and leave out the face's states in the gap.", "Layers, chains or molecules can stay where the learned potential left them, with forces under the limit, so the outer atoms' moves are unsure.", "The cut isn't flat, but goes round some atoms.", "The cut breaks only hydrogen bonds, 5.2 H···O (1.53 to 1.54 Å) per nm², for the two new faces together.", "The slab is bare and stoichiometric. A learned potential (PET-OMat) chose its cut and starting positions, from which r²SCAN+rVV10 relaxed it, with its middle held. A reconstruction may have been missed.", "The remaining notes are on the crystal's structure and ground state.", "The gap in r²SCAN+rVV10 is typically 20 to 30% too narrow, by our tests."], "caution": "Some of these results are doubtful; see the notes after them.", "values": {"surface_energy_J_per_m2": 0.41, "ionisation_energy_eV": 9.26, "electron_affinity_eV": 2.3, "ionisation_energy_hse06_eV": 10.15, "electron_affinity_hse06_eV": 1.85, "gap_at_face_eV": 5.11, "filled_surface_states_above_valence_top_eV": 1.85, "tensile_surface_stress_averaged_over_directions_N_per_m": 0.2, "outer_atoms_move_out_from_slab_middle_A": {"O": 0.0}}, "structure": {"cell": {"a": 5.053, "b": 15.201, "c": 7.694, "beta": 104.6}, "sites": [["Mg", "2a", 0, 0, 0], ["H", "4e", 0.1728, 0.2316, 0.7984], ["H", "4e", 0.2797, 0.5246, 0.0901], ["H", "4e", 0.4403, 0.7384, 0.8597], ["S", "4e", 0.1345, 0.6664, 0.2486], ["S", "4e", 0.4195, 0.085, 0.7594], ["O", "4e", 0.0218, 0.1075, 0.1696], ["O", "4e", 0.0531, 0.2354, 0.3649], ["O", "4e", 0.2893, 0.6286, 0.1339], ["O", "4e", 0.2881, 0.0578, 0.8976], ["O", "4e", 0.2741, 0.0411, 0.5787], ["O", "4e", 0.2922, 0.5623, 0.6989], ["O", "4e", 0.3228, 0.7168, 0.4044], ["O", "4e", 0.3744, 0.1794, 0.7185]], "relaxed_in": "r²SCAN+rVV10", "starting_structure": "a calculated one from the Materials Project", "slab": {"atoms": 162, "thickness_A": 22.3, "surface_cell": {"a": 5.05, "b": 15.2, "gamma": 90.0}}}, "ground_state": {"method": "r²SCAN+rVV10", "program": "dft", "energy_above_hull_meV_per_atom": 0, "magnetic_order": "none"}, "notes_on_the_results": {"notes": ["Relaxing moves H atoms by up to 1.3 Å, so the values are of a face that has rearranged, and may no longer end as it was cut.", "The gap is wider than any in our tests, so the band edges may be off by more than in those.", "Another cut of this face gives 0.42 J/m²."]}, "run_times": {"this_property": ["The learned potential PET-OMat, first guess at the structure, which DFT may not use (54 atoms): 24 s on 4 vCPUs (AMD EPYC).", "The learned potential PET-OMat, screening and relaxations of candidate slabs, 5 runs: from 4.5 min (at most 128 atoms, 1 face) to 27 min (at most 200 atoms, 9 faces) on 16 vCPUs, summing to 53 min.", "r²SCAN+rVV10 relaxation in a fixed cell, 8 runs (cell with vacuum): from 48 s (108 atoms, 12 k-points, 6 steps) to 3.3 min (162 atoms, 8 k-points, 11 steps) on 16 vCPUs (AMD EPYC), summing to 16 min.", "r²SCAN+rVV10 single point, 14 runs: from 9 s (54 atoms, 24 k-points) to 75 s (162 atoms, 8 k-points, cell with vacuum) on 16 vCPUs, summing to 7.9 min.", "r²SCAN+rVV10 single point with band energies, 6 runs: from 7 s (54 atoms, 10 k-points, bands at 1 k-point) to 4.0 min (162 atoms, 8 k-points, bands at 18 k-points, cell with vacuum) on 16 vCPUs (AMD EPYC), summing to 12 min.", "HSE06 single point with band energies (54 atoms, 10 k-points, bands at 1 k-point): 26 s on 16 vCPUs (AMD EPYC).", "HSE06 single point, 3 runs (cell with vacuum): from 54 s (54 atoms, 6 k-points) to 1.9 min (108 atoms, 3 k-points) on 16 vCPUs (AMD EPYC), summing to 4.4 min.", "Together these used 25 vCPU-hours.", "These runs were for 4 cuts of its faces together."]}}